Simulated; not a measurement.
{"formula": "HoMn4Al8", "space_group": "I4/mmm", "property": "altermagnetism and spin splitting", "method": {"name": "r²SCAN", "program": "our DFT code", "known_error": "Its classing of a given order agreed with a second analysis for all 137 antiferromagnets in our tests, so it is as sure as the calculated order and structure."}, "notes": ["The class leaves out the moments of the 4f electrons that are held in the core, and so holds only while those have no order of their own.", "The remaining notes are on the crystal's structure and ground state.", "Ho is calculated as trivalent, with its 4f electrons held in the core, so their moment and levels are left out. Its PAW file is pslibrary's, regenerated with an added f projector that was set by agreement with VASP.", "A non-collinear magnetic order, of which none was calculated, may be lower.", "r²SCAN can give a metal moments that are too large, or that the real one lacks, and can choose the wrong order."], "caution": "The crystal's structure or ground state is in some doubt; see the notes after the results.", "values": {"is_altermagnet_without_4f_moments": false, "largest_spin_moment_within_a_sphere_without_4f_moments_μB": 2.72, "best_other_order_less_best_altermagnet_meV_per_magnetic_atom": -69}, "structure": {"cell": {"a": 8.874, "c": 5.08}, "sites": [["Ho", "2a", 0, 0, 0], ["Mn", "8f", 0.25, 0.25, 0.25], ["Al", "8i", 0.3417, 0, 0], ["Al", "8j", 0.2793, 0.5, 0]], "relaxed_in": "r²SCAN", "starting_structure": "a calculated one from the Materials Project"}, "ground_state": {"method": "r²SCAN", "program": "our DFT code", "energy_above_hull_meV_per_atom": 0, "magnetic_order_without_4f_moments": "antiferromagnetic"}, "notes_on_the_results": {"notes": ["In the calculated order, spins are opposed in all of the Mn–Mn pairs at 2.54 Å. The real crystal's pattern can be another.", "It isn't an altermagnet, since a translation takes one spin's atoms to the other's, which makes the two spins' bands the same at every k-point. Of the orders that were searched, the best altermagnet lies 69 meV per Mn higher. That compares the best order of each sort on the structure and k-points of the search's rougher runs, and so leaves out what each gains by relaxing.", "The remaining notes are on the crystal's structure and ground state.", "Against the structure on which the magnetic orders were first compared, the lowest one's relaxation strains the crystal by up to 2.3% and shifts atoms by up to 0.04 Å."]}}